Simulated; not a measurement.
{"formula": "CoNi3Si8", "space_group": "Pm-3m", "property": "core-level binding energy in X-ray photoemission", "of": {"line": "Si 2p3/2"}, "method": {"name": "HSE06 without the valence electrons' spin–orbit coupling, with a core electron lifted to the Fermi level on one atom in a supercell of 48 atoms, and the valence electrons relaxed (ΔSCF)", "program": "dft", "known_error": "In our tests without moments, this calculation in HSE06 missed 25 measured lines of B to Ti by 0.45 eV on average, mostly on the low side."}, "notes": ["The energies are the calculation's own, with no measured line to set their scale. In the supercell, the DFT code's search for a lower state of the electrons was off. Satellites, vibrations and surfaces are left out."], "values": {"binding_energy_from_the_fermi_level_eV": 100.1, "counted_from": "the Fermi level"}, "structure": {"cell": {"a": 5.351}, "sites": [["Co", "1a", 0, 0, 0], ["Ni", "3c", 0, 0.5, 0.5], ["Si", "8g", 0.2481, 0.2481, 0.2481]], "relaxed_in": "r²SCAN", "starting_structure": "an ordered model of a disordered alloy, made by putting other elements into a structure from the Materials Project or the Crystallography Open Database and relaxing it with the learned potential PET-OMat"}, "ground_state": {"method": "r²SCAN", "program": "dft", "energy_above_hull_meV_per_atom": 0, "magnetic_order": "none"}, "notes_on_the_results": {"notes": ["The same calculation in plain r²SCAN gives 101.74 eV. Part of that difference is the core's own, and alike in all of the element's crystals.", "The energies include +0.06 eV, by which a finer search of the k-points moves their zero in the ground state's own functional."]}, "run_times": {"this_property": ["HSE06 single point (12 atoms, 128 k-points): 52 s on 16 vCPUs (AMD EPYC).", "HSE06 ΔSCF core-level binding energy from a ground state and a spin-polarised core-hole run (48 atoms, 32 k-points): 18 min on 32 vCPUs (AMD EPYC).", "r²SCAN single point (12 atoms, 128 k-points): 5 s on 4 vCPUs (AMD EPYC).", "r²SCAN ΔSCF core-level binding energy from a ground state and a spin-polarised core-hole run (48 atoms, 32 k-points): 88 s on 16 vCPUs (AMD EPYC).", "Together these used 10 vCPU-hours."]}}